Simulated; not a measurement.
{"formula": "Rb3Sc2ThTe6", "space_group": "C2/m", "property": "relaxed structure and formation energy", "method": {"name": "r²SCAN+rVV10", "program": "our DFT code"}, "notes": ["A learned potential took the relaxation's first steps, and DFT finished it. No distortion of lower symmetry was looked for, except any that an order of spins or orbitals brings, so the crystal may be unstable against one.", "The values with spin–orbit coupling rest on a further run, with no atom moved. All the others leave it out. In our tests on ThN and ThTe, the coupling raised the formation energy by 0.01 eV per atom in our DFT code, but by 0.06 and 0.03 in VASP.", "The hull is built from a list of measured and predicted phases of these elements, in the same method. Most of those were relaxed by a learned potential and then loosely by DFT, which in a few left the potential's cell as it was.", "In our tests the cohesive energies of 22 transition metals missed by 0.4 eV per atom on average, and a compound carries its elements' errors in proportion.", "In our tests the cohesive energies of Th to Cm missed by up to 1 eV per atom.", "The states at the Fermi level are averaged over about 0.1 eV.", "A label such as Rb1 counts that element's sites, in the structure's order.", "The formation energy is relative to bcc Rb, hcp Sc (ferromagnetic in r²SCAN+rVV10, unlike the real metal; the moments lower that metal by about 40 meV per Sc atom), fcc Th and trigonal Te.", "Our list of phases has no other structure of this formula, so none was compared.", "Thorium has no stable isotope, so this crystal is radioactive."], "structure": {"cell": {"a": 7.579, "b": 13.127, "c": 8.85, "beta": 106.65}, "sites": [["Rb", "2a", 0, 0, 0], ["Rb", "4g", 0, 0.3385, 0], ["Sc", "4h", 0, 0.1674, 0.5], ["Th", "2d", 0, 0.5, 0.5], ["Te", "4i", 0.2171, 0, 0.6974], ["Te", "8j", 0.241, 0.3258, 0.6997]], "relaxed_in": "r²SCAN+rVV10", "before_relaxation": {"source": "a calculated one from the Alexandria database", "space_group": "C2/m", "cell": {"a": 7.64, "b": 13.234, "c": 8.961, "beta": 106.57}, "sites": [["Rb", "2a", 0, 0, 0], ["Rb", "4g", 0, 0.3376, 0], ["Sc", "4h", 0, 0.1672, 0.5], ["Th", "2d", 0, 0.5, 0.5], ["Te", "4i", 0.2171, 0, 0.6954], ["Te", "8j", 0.2398, 0.3261, 0.6971]]}}, "values": {"formation_energy_eV_per_atom": -1.44, "energy_above_hull_meV_per_atom": 15, "cohesive_energy_eV_per_atom": 4.13, "band_gap_eV": 0.0, "states_at_fermi_level_per_eV_per_atom": 0.5, "unenhanced_sommerfeld_coefficient_mJ_per_K2_per_mol_of_atoms": 1.17, "density_g_per_cm3": 5.29, "volume_Å3_per_atom": 35.15, "magnetic_order": "none", "formation_energy_with_spin_orbit_eV_per_atom": -1.434, "band_gap_with_spin_orbit_eV": 0.0, "states_at_fermi_level_with_spin_orbit_per_eV_per_atom": 0.49, "dimensions_of_bonding": 3, "is_polar": false, "nearest_neighbours_Å": {"Sc–Te": 2.99, "Th–Te": 3.13, "Rb–Te": 3.52}, "neighbours": {"Rb1": "6 Te (2 at 3.52 and 4 at 3.63 Å)", "Rb2": "6 Te (2 at 3.55, 2 at 3.60 and 2 at 3.63 Å)", "Sc": "6 Te (4 at 2.99 and 2 at 3.00 Å) [ScTe₆ octahedron, angles 85 to 92°]", "Th": "6 Te (2 at 3.13 and 4 at 3.14 Å) [ThTe₆ octahedron, angles 86 to 94°]", "Te1": "2 Sc at 2.99 Å, 1 Th at 3.13 Å and 3 Rb (1 at 3.52 and 2 at 3.60 Å)", "Te2": "2 Sc at 2.99 and 3.00 Å, 1 Th at 3.14 Å and 3 Rb (1 at 3.55 and 2 at 3.63 Å)"}, "lowest_mixture_of_other_formulas": [{"formula": "RbScTe2", "space_group": "R-3m", "share_of_atoms": 0.667, "formation_energy_eV_per_atom": -1.474, "structure_is_by_analogy": true}, {"formula": "Rb2ThTe3", "space_group": "C2/m", "share_of_atoms": 0.25, "formation_energy_eV_per_atom": -1.46, "structure_is_by_analogy": true}, {"formula": "ThTe", "space_group": "Pm-3m", "share_of_atoms": 0.083, "formation_energy_eV_per_atom": -1.277, "structure_is_from": "the Materials Project"}], "energy_above_that_mixture_meV_per_atom": 15}, "notes_on_the_results": {"notes": ["Through its 6 Te, Sc shares edges with 3 Sc and 3 Th. Through its 6 Te, Th shares edges with 6 Sc. That count leaves out Rb.", "No lower state came from starting with parallel spins. The first, coarse run had moments, which died in the relaxation.", "Its Fermi level lies about 0.3 eV above a gap of about 1.4 eV, with 1 electron between them for every 12 atoms."], "on_the_method": {"known_error": "On compounds with a large volume per atom in our tests, it missed measured formation enthalpies by 0.06 eV per atom and volumes by 1.7% on average. Its competing phases and elements may have used any of our builds. Put on one zero, their energies agreed within 0.13 meV per atom in nine of ten, but about one magnetic run in fifty ended in another state."}}, "run_times": {"relaxation_and_ground_state": ["The learned potential PET-MAD, first guess at the structure, which DFT may not use (12 atoms): 9 s on 4 vCPUs (AMD EPYC).", "Our DFT code, r²SCAN+rVV10 single point (12 atoms, 3×3×3 k-mesh, spin-polarised): 31 s on 4 vCPUs (Intel Xeon).", "Our DFT code, r²SCAN+rVV10 single point, 3 runs (12 atoms, 96 k-points, light settings): from 4 s to 26 s (spin-polarised) on 16 vCPUs, summing to 37 s.", "Our DFT code, r²SCAN+rVV10 relaxation, 3 runs (12 atoms): from 19 s to 40 s (both of those: 100 k-points, spin-polarised, 5 steps) on 16 vCPUs, summing to 85 s.", "Our DFT code, r²SCAN+rVV10 single point with band energies (12 atoms, 108 k-points, bands at 152 k-points): 14 s on 16 vCPUs (AMD EPYC).", "Our DFT code, r²SCAN+rVV10 single point with density of states (12 atoms, 48 k-points, 384-point k-mesh for the density of states): 20 s on 16 vCPUs (Intel Xeon).", "Our DFT code, r²SCAN+rVV10+SOC single point with density of states (12 atoms, 48 k-points, 384-point k-mesh for the density of states): 1.7 min on 16 vCPUs (Intel Xeon).", "Together these used 71 vCPU-minutes."]}}